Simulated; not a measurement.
{"formula": "Sc2SnSe", "space_group": "Pmmn", "property": "plasma frequency and Fermi velocity", "method": {"name": "r²SCAN", "program": "The DFT code and BoltzTraP2 26.3.1", "known_error": "In our tests on 28 metals, its plasma frequencies missed the measured ones by 13% in the median and were mostly too high, most of all in the magnets Fe and FeSn, at 1.7 and 2.6 times the measured."}, "notes": ["BoltzTraP2 interpolated the bands from 196 irreducible k-points. The sums over the Fermi surface are at 300 K, without spin–orbit coupling. The plasma frequency is Drude's, unscreened. All electrons are taken to have one mean free path λ, which isn't calculated. Correlations that make electrons heavier are left out."], "values": {"plasma_frequency_eV": 2.57, "rms_fermi_velocity_1e5_m_per_s": 4.68, "resistivity_times_mean_free_path_1e-16_ohm_m2": 37.9, "lowest_plasma_frequency_eV": 1.75, "highest_plasma_frequency_eV": 2.98, "resistivity_times_mean_free_path_along_best_axis_1e-16_ohm_m2": 27.5, "resistivity_times_mean_free_path_along_worst_axis_1e-16_ohm_m2": 76.0}, "structure": {"origin_choice": 2, "cell": {"a": 3.847, "b": 5.745, "c": 8.303}, "sites": [["Sc", "2a", 0.25, 0.25, 0.1179], ["Sc", "2a", 0.25, 0.25, 0.641], ["Sn", "2b", 0.25, 0.75, 0.624], ["Se", "2b", 0.25, 0.75, 0.117]], "relaxed_in": "r²SCAN", "starting_structure": "a calculated one from the Alexandria database"}, "ground_state": {"method": "r²SCAN", "program": "dft", "energy_above_hull_meV_per_atom": 68, "magnetic_order": "none"}, "notes_on_the_results": {"notes": ["The plasma frequency is 2.98 eV along a, 2.80 along b and 1.75 along c, with a root mean square of 2.57. On their own k-mesh, these sums have 0.26 states per eV and atom at the Fermi level.", "The resistivity times λ is 27.5 × 10⁻¹⁶ Ω m² along a, 33.7 along b and 76.0 along c, with a harmonic mean of 37.9."]}, "run_times": {"this_property": ["r²SCAN single point with band energies (8 atoms, 240 k-points, bands at 84 k-points): 29 s on 4 vCPUs (Intel Xeon).", "r²SCAN single point with band energies, 2 runs (8 atoms, 240 k-points): 8 s (bands at 196 k-points) and 10 s (bands at 320 k-points) on 16 vCPUs (Intel Xeon).", "BoltzTraP2, band interpolation and Boltzmann transport, 2 runs (8 atoms, 5 bands): 3 s (84 irreducible k-points) and 3 s (196 irreducible k-points) on 4 vCPUs (AMD EPYC).", "Together these used 7.1 vCPU-minutes."]}}